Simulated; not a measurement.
{"formula": "Mn5Ru6Ga", "space_group": "Cmmm", "property": "Bader charges", "method": {"name": "r²SCAN, with Bader's analysis of the density", "program": "our DFT code", "known_error": "In our tests on over 100 crystals, our DFT code's and VASP's mean charges of an element differed by 0.01 e in the median, and by about 0.3 e at most, in perchlorates, where our DFT code's match a calculation with all the electrons."}, "notes": ["A Bader charge is not an oxidation state: in a salt it's usually smaller, and in an alloy it also counts how the atoms share the space.", "Our own script averages the atoms' charges, and gives any maximum of the density on a bond between two like atoms of a non-metal or metalloid to those atoms.", "Electrons between the atoms, as in an electride, count as an atom's unless the density has a maximum there.", "The remaining notes are on the crystal's structure and ground state.", "r²SCAN can give a metal moments that are too large, or that the real one lacks, and can choose the wrong order.", "r²SCAN's large moments on Mn made several metals' volumes over 5% too large in our tests."], "values": {"mean_charges_e": {"Mn": 0.72, "Ru": -0.66, "Ga": 0.36}, "mean_basin_volumes_Å3": {"Mn": 10.0, "Ru": 16.6, "Ga": 11.4}}, "structure": {"cell": {"a": 4.228, "b": 12.676, "c": 5.998}, "sites": [["Mn", "2a", 0, 0, 0], ["Mn", "4i", 0, 0.3323, 0], ["Mn", "4j", 0, 0.3336, 0.5], ["Ru", "4l", 0, 0.5, 0.2465], ["Ru", "8n", 0, 0.167, 0.2487], ["Ga", "2d", 0, 0, 0.5]], "relaxed_in": "r²SCAN", "starting_structure": "a calculated one from the Alexandria database"}, "ground_state": {"method": "r²SCAN", "program": "our DFT code", "energy_above_hull_meV_per_atom": 12, "magnetic_order": "ferromagnetic"}, "run_times": {"this_property": ["Our DFT code, r²SCAN single point with Bader charges (12 atoms, 540 k-points, spin-polarised): 26 s on 16 vCPUs (AMD EPYC)."]}}